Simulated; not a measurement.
{"material": "amorphous GeO₂", "defect": "Zn in place of Ge", "method": "These results are calculated by density functional theory, in the hybrid HSE06 unless a key names another functional. The film is modelled by 6 periodic cells, with no surface, which were chosen from 11 for a low energy and a wide gap. First the learned potential PET-MAD-S 1.6 quenched them from the melt at about 60 K/ps, with springs to keep hot anions from pairing. r²SCAN then aged each by keeping whichever of over 100 local disturbances lowered it, and r²SCAN+rVV10 relaxed it to zero stress. Plain r²SCAN then relaxed its atoms once more. Each site is a random Ge atom of a cell. The film only relaxes about the defect, and isn't melted or annealed with it, so an impurity that was there during growth may be bonded otherwise. Our plane-wave PAW DFT code relaxed each charge at fixed volume and spin, first in r²SCAN (500 eV) from distorted starts and from the neighbouring charges' structures, and then in HSE06 (450 eV) from the best of those, at the k-point (¼, ¼, ¼), with Γ too for the band edges. Spin–orbit coupling and zero-point motion are left out. Charged cells have Kumagai and Oba's correction, and vertical levels that of Gake et al., both in our own code, with the film's dielectric constants from perturbation theory in r²SCAN, at Γ in one to three of its cells.", "known_error": "In our tests, mostly on vacancies, H and main-group guests in oxides and nitrides, a site's thermodynamic level in HSE06 moved by 0.05 eV in VASP at the same structures (root mean square), by 0.2 in a cell four times as large, and by 0.2 with 60% more starts, which moved a mean of six sites by 0.1. Most hardly moved, and a few by 1 eV or more. Those starts moved HSE06's vertical levels by 0.4 eV, and formation energies in both HSE06 and r²SCAN by 0.2, apart from two sites in Si₃N₄. Where we compared them, HSE06's gaps of such cells lay from about 1.5 eV under measured ones (SiO₂ and AlN) to about 1 over (Nb₂O₅), so whether a level near an edge is in a real film's gap isn't settled.", "check_against_measurements": "In HSE06, eleven vertical levels in amorphous oxides were 0.9 eV from measured absorption, photoemission and detrapping energies (root mean square), which misses our bar of 0.6, though an absorption also has the attraction that these leave out. The error in a change was 1.2 eV, against 2.1 for predicting none. HSE06's thermodynamic levels in two silicate glasses failed against redox potentials in melts: under 80% of pairs were in order, and changes were worse than predicting none. A melt compensates each charge and these cells don't, and the errors follow the defect's charge, by about 1 eV for each unit.", "definitions": "A level is the Fermi level at which two relaxed charges are equal in energy, whatever barrier lies between them. A vertical level keeps the atoms of its first charge, and has no attraction between electron and hole. Each method's edges are its own highest filled and lowest empty levels of the same cell with nothing added. They can be tail states, and they and the film's own traps can lie on the miscoordinated atoms that a fast quench leaves. U is the level at which a charge gains an electron less that at which it loses one. It is given only at sites where every carrier is on or beside the defect, and the spin on the Zn changes in both steps with no bond between anions made or broken, so its mean needn't be the difference of the mean levels. A carrier counts as spread if under about half of it lies in a sphere of 15 atoms' volume. So small a cell can't hold a shallow, hydrogen-like state. A state with no unpaired electron is spin-restricted. Each method has its own state of each charge, which is the lowest that it found, except that one with a spread carrier has to be 0.7 eV lower to count, and one with a carrier trapped elsewhere 0.5 eV. Charges that weren't tried can be lower, as the film itself can trap further carriers. A bond is any contact within 0.45 Å of the covalent radii's sum that no third atom bridges at over 80°. Formation energies have the Fermi level at the method's own valence edge, and exchange atoms with hcp Zn and Ge. They leave out what the glass itself gained, where undoing the defect shows a gain. If the Zn held all the change, its formal valence would be the charge plus 4. An atom's spin or share is that in its Voronoi cell.", "charges_tried": ["0", "−1", "−2"], "site": "4 of 6", "place_angstrom": [6.05, 11.85, 8.08], "bonds_of_the_Ge_that_was_there_in_r2scan": "O at 1.70, O at 1.74, O at 1.74, O at 1.75 Å", "the_host_cells_atoms_by_number_of_bonds_in_r2scan": {"Ge": {"4": 35, "5": 1}, "O": {"2": 71, "3": 1}}, "structure_before_relaxing_made_from_the_r2scan_host": {"lattice_angstrom": [[11.869, 0.055, -0.05], [0.055, 12.059, -0.165], [-0.05, -0.165, 12.231]], "positions_angstrom": {"Ge1": [2.55, 2.88, 2.69], "Ge2": [0.16, 8.13, 9.55], "Ge3": [2.22, 9.86, 6.77], "Ge4": [2.23, 8.12, 4.3], "Ge5": [9.19, 2.96, 6.04], "Ge6": [11.21, 7.44, 3.66], "Ge7": [11.16, 3.97, 8.07], "Ge8": [5.9, 1.23, 11.0], "Ge9": [8.82, 8.25, 9.52], "Ge10": [4.68, 5.85, 8.45], "Ge11": [6.89, 10.37, 10.67], "Ge12": [6.5, 4.24, 6.69], "Ge13": [1.86, 4.73, -0.04], "Ge14": [11.54, 9.73, 1.49], "Ge15": [11.7, 7.22, 0.14], "Ge16": [7.9, 3.45, 0.23], "Ge17": [6.11, 8.48, 0.77], "Ge18": [5.13, 2.55, 4.39], "Ge19": [2.1, 11.96, 1.6], "Ge20": [2.7, 9.53, 9.87], "Ge21": [6.92, 7.27, 6.94], "Ge22": [1.34, 5.29, 4.46], "Ge23": [8.05, 2.07, 3.3], "Ge24": [4.08, 11.91, 5.46], "Ge25": [1.48, 6.04, 7.77], "Ge26": [4.33, 10.14, 2.8], "Ge27": [8.66, 8.74, 4.87], "Ge28": [9.0, 0.45, 7.82], "Ge29": [9.6, 11.22, 3.54], "Ge30": [2.97, 0.39, 11.22], "Ge31": [4.07, 6.73, 11.26], "Ge32": [10.84, 10.35, 6.32], "Ge33": [8.56, 6.64, -0.04], "Ge34": [0.94, 2.29, 9.94], "Ge35": [9.85, 2.2, 10.27], "O36": [4.37, 1.22, 11.84], "O37": [3.28, 5.21, 11.53], "O38": [9.49, 7.68, 3.72], "O39": [2.87, 8.48, 5.87], "O40": [5.21, 7.05, 7.27], "O41": [9.08, 0.69, 3.06], "O42": [11.48, 9.03, -0.09], "O43": [8.48, 9.67, 10.5], "O44": [2.34, 1.27, 9.86], "O45": [1.59, 5.37, 6.18], "O46": [4.82, 11.51, 6.96], "O47": [8.25, 10.3, 4.19], "O48": [10.06, 11.11, 7.69], "O49": [2.01, 1.22, 2.9], "O50": [0.86, 10.82, 2.06], "O51": [10.17, 6.46, 0.57], "O52": [7.54, 5.65, 6.63], "O53": [7.71, 5.16, 0.26], "O54": [5.86, 9.32, 11.59], "O55": [7.14, 8.13, 5.43], "O56": [6.97, 11.96, 11.39], "O57": [2.97, 5.57, 8.55], "O58": [11.41, 1.43, 10.43], "O59": [11.81, 8.03, 2.08], "O60": [10.42, 8.44, 8.9], "O61": [5.25, 6.39, 10.01], "O62": [7.65, 2.96, 6.9], "O63": [6.16, 10.44, 9.09], "O64": [4.88, 11.04, 4.17], "O65": [0.99, 5.97, 0.82], "O66": [6.55, 1.58, 4.04], "O67": [5.6, 1.16, 9.27], "O68": [3.53, 10.83, 10.68], "O69": [0.2, 6.82, 10.7], "O70": [10.42, 4.11, 6.49], "O71": [7.63, 2.86, 1.83], "O72": [0.49, 8.37, 4.62], "O73": [2.22, 3.44, 1.09], "O74": [8.57, 6.8, 10.47], "O75": [0.52, 10.03, 7.06], "O76": [4.27, 3.02, 2.95], "O77": [3.05, 8.03, 10.7], "O78": [5.58, 4.02, 5.22], "O79": [4.06, 1.57, 5.38], "O80": [1.22, 7.71, 8.17], "O81": [4.9, 7.24, 0.55], "O82": [5.77, 9.34, 2.24], "O83": [9.91, 8.88, 6.08], "O84": [9.36, 2.65, 11.87], "O85": [0.59, 2.75, 8.27], "O86": [3.69, 11.22, 1.59], "O87": [1.74, 0.5, 0.17], "O88": [1.66, 3.67, 3.96], "O89": [2.48, 11.26, 5.71], "O90": [5.43, 4.32, 8.06], "O91": [10.85, 11.23, 4.78], "O92": [9.81, 1.43, 6.62], "O93": [7.74, 8.15, 8.17], "O94": [8.78, 1.07, 9.45], "O95": [2.99, 9.04, 3.05], "O96": [2.46, 6.46, 3.79], "O97": [8.94, 3.17, 4.34], "O98": [7.73, 7.87, 0.89], "O99": [10.05, 10.32, 2.1], "O100": [0.96, 9.63, 10.01], "O101": [9.92, 3.64, 9.26], "O102": [11.85, 5.51, 8.38], "O103": [7.47, 12.08, 7.09], "O104": [0.98, 3.76, 10.89], "O105": [3.17, 9.77, 8.22], "O106": [11.57, 5.76, 3.92], "O107": [6.6, 2.77, 11.36], "Zn108": [6.05, 11.85, 8.08]}}, "gap_in_hse06_ev": 5.14, "gap_in_r2scan_ev": 3.87, "levels": [{"charges": "0/−1", "above_valence_edge_in_hse06_ev": 2.72, "below_conduction_edge_in_hse06_ev": 2.42, "above_valence_edge_in_r2scan_ev": 1.51, "notes_on_hse06": ["Here the spin changes on the atoms beside the Zn, and hardly on the Zn itself."]}, {"charges": "−1/−2", "above_valence_edge_in_hse06_ev": 2.51, "below_conduction_edge_in_hse06_ev": 2.63, "above_valence_edge_in_r2scan_ev": 1.82, "notes_on_hse06": ["Here the spin changes on the atoms beside the Zn, and hardly on the Zn itself."]}, {"charges": "0/−2", "above_valence_edge_in_hse06_ev": 2.62, "below_conduction_edge_in_hse06_ev": 2.52, "above_valence_edge_in_r2scan_ev": 1.66}], "vertical_levels": [{"from_charge": "−1", "to_charge": "−2", "above_valence_edge_in_hse06_ev": 4.24, "below_conduction_edge_in_hse06_ev": 0.9}, {"from_charge": "−2", "to_charge": "−1", "above_valence_edge_in_hse06_ev": 1.44, "below_conduction_edge_in_hse06_ev": 3.69}], "states_in_hse06": [{"charge": "0", "unpaired_electrons": 0, "carriers": "on or beside the defect", "lowest_of_the_charges_tried_at_fermi_levels": "below 2.62 eV", "formation_energy_in_r2scan_ev": 4.32, "bonds_of_the_added_Zn": "O at 1.78, O at 1.80, O at 2.27 Å", "new_bonds_between_anions": ["O63–O103 at 1.43 Å"], "other_minima": [{"uncorrected_energy_over_this_in_hse06_ev": 0.26, "unpaired_electrons": 0}, {"uncorrected_energy_over_this_in_hse06_ev": 0.57, "unpaired_electrons": 0}, {"uncorrected_energy_over_this_in_hse06_ev": 1.41, "unpaired_electrons": 2}], "unpaired_electrons_tried_in_either_method": [0, 2], "starts": {"HSE06": 4, "r²SCAN": 26}, "largest_force_ev_per_angstrom": 0.034, "relaxed_positions_of_atoms_that_moved_over_0.15_angstrom": {"Ge1": [2.36, 2.85, 2.62], "Ge2": [0.0, 8.16, 9.32], "Ge3": [2.65, 9.75, 6.79], "Ge4": [2.35, 8.04, 4.18], "Ge5": [8.72, 2.53, 6.46], "Ge7": [11.04, 3.71, 8.23], "Ge8": [5.8, 1.28, 11.51], "Ge10": [4.43, 6.0, 8.32], "Ge11": [7.05, 10.53, 10.68], "Ge12": [6.25, 4.21, 6.66], "Ge15": [11.68, 7.26, -0.04], "Ge16": [7.89, 3.49, 0.54], "Ge17": [6.17, 8.56, 0.57], "Ge18": [5.03, 2.42, 4.13], "Ge19": [2.11, 11.82, 1.73], "Ge20": [2.66, 9.36, 9.87], "Ge24": [4.7, 11.86, 5.53], "Ge25": [1.25, 5.97, 7.68], "Ge26": [4.49, 10.04, 2.87], "Ge27": [8.79, 8.91, 5.0], "Ge28": [9.15, -0.07, 8.17], "Ge29": [9.71, 11.35, 3.51], "Ge30": [2.94, 0.18, 11.3], "Ge32": [11.21, 10.54, 6.21], "Ge34": [0.92, 2.27, 10.16], "Ge35": [9.85, 2.06, 10.52], "O36": [4.25, 0.86, 12.2], "O38": [9.56, 7.74, 3.94], "O39": [3.12, 8.51, 5.66], "O40": [5.09, 7.11, 7.12], "O41": [9.16, 0.85, 3.12], "O42": [11.64, 9.07, -0.08], "O44": [2.36, 1.33, 10.14], "O46": [6.04, 12.43, 6.42], "O47": [8.4, 10.41, 4.19], "O48": [10.78, 11.38, 7.7], "O49": [1.72, 1.24, 2.72], "O50": [1.03, 10.56, 2.27], "O52": [7.31, 5.61, 6.54], "O53": [7.72, 5.13, 0.03], "O54": [5.9, 9.38, 11.35], "O55": [7.29, 8.25, 5.56], "O56": [6.97, 11.98, 11.61], "O57": [2.72, 5.84, 8.61], "O58": [11.45, 1.47, 10.86], "O59": [11.65, 8.01, 2.1], "O60": [10.25, 8.6, 8.8], "O61": [5.07, 6.49, 9.86], "O62": [7.28, 2.97, 7.36], "O63": [6.84, 11.08, 8.94], "O64": [5.08, 10.58, 4.4], "O65": [1.06, 6.15, 0.65], "O66": [6.42, 1.6, 3.45], "O67": [5.61, 1.72, 9.87], "O68": [3.51, 10.81, 10.32], "O69": [0.01, 6.88, 10.5], "O70": [10.19, 3.38, 6.77], "O71": [8.3, 3.43, 2.22], "O72": [0.64, 8.33, 4.57], "O73": [1.96, 3.46, 1.05], "O75": [0.99, 10.22, 6.62], "O76": [4.07, 3.09, 2.85], "O77": [2.92, 8.03, 10.98], "O78": [5.51, 3.76, 5.15], "O79": [4.0, 1.22, 4.86], "O80": [0.78, 7.63, 7.82], "O81": [5.03, 7.27, 0.43], "O82": [5.89, 9.47, 2.02], "O83": [10.06, 9.21, 6.16], "O84": [9.07, 2.37, 12.0], "O85": [0.47, 2.51, 8.48], "O86": [3.76, 11.36, 1.99], "O87": [1.73, -0.06, 0.2], "O88": [1.5, 3.61, 3.92], "O89": [3.45, 11.27, 6.59], "O90": [4.99, 4.42, 7.83], "O91": [11.02, 11.42, 4.69], "O92": [8.84, 0.82, 6.7], "O93": [7.47, 8.01, 8.32], "O94": [8.95, 0.85, 9.62], "O95": [3.24, 8.81, 2.91], "O97": [8.45, 3.01, 4.83], "O98": [7.78, 7.91, 0.71], "O99": [10.16, 10.52, 2.03], "O100": [0.93, 9.57, 9.78], "O101": [9.91, 3.52, 9.56], "O102": [11.64, 5.31, 8.18], "O103": [7.97, 10.68, 8.15], "O104": [1.01, 3.89, 10.8], "O105": [3.24, 9.04, 8.27], "O107": [6.3, 2.58, 12.53], "Zn108": [5.94, 13.0, 8.13]}}, {"charge": "−1", "unpaired_electrons": 1, "carriers": "on or beside the defect", "formation_energy_in_r2scan_ev": 5.82, "correction_included_in_hse06_ev": 0.2, "bonds_of_the_added_Zn": "O at 1.83, O at 1.90, O at 1.90 Å", "atoms_with_most_spin": [{"atom": "O67", "spin": 0.52, "from_the_added_atom_angstrom": 1.9, "bonds": "Ge at 1.75, Zn at 1.90 Å"}, {"atom": "O63", "spin": 0.47, "from_the_added_atom_angstrom": 1.9, "bonds": "Ge at 1.75, Zn at 1.90 Å"}], "unpaired_electrons_tried_in_either_method": [1], "starts": {"HSE06": 3, "r²SCAN": 16}, "largest_force_ev_per_angstrom": 0.023, "relaxed_positions_of_atoms_that_moved_over_0.15_angstrom": {"Ge1": [2.26, 2.96, 2.82], "Ge2": [-0.03, 8.04, 9.27], "Ge3": [3.14, 10.04, 6.79], "Ge4": [2.71, 8.18, 4.31], "Ge5": [9.1, 2.73, 5.99], "Ge6": [11.24, 8.04, 4.64], "Ge7": [11.26, 3.59, 7.98], "Ge8": [5.8, 1.1, 11.54], "Ge9": [8.71, 8.4, 9.42], "Ge12": [6.56, 4.36, 6.59], "Ge13": [1.79, 4.53, -0.03], "Ge14": [11.68, 9.63, 1.91], "Ge15": [11.67, 7.1, -0.02], "Ge16": [7.93, 3.34, 0.09], "Ge17": [6.08, 8.39, 0.58], "Ge18": [5.16, 2.64, 4.14], "Ge19": [2.09, 11.9, 2.0], "Ge20": [2.56, 9.29, 9.96], "Ge21": [6.75, 7.46, 6.87], "Ge22": [1.37, 5.49, 4.63], "Ge23": [8.2, 2.33, 3.08], "Ge24": [5.26, 12.0, 5.46], "Ge25": [1.48, 5.84, 7.76], "Ge26": [4.69, 10.2, 2.81], "Ge27": [8.71, 9.32, 5.49], "Ge28": [9.45, -0.14, 7.32], "Ge29": [9.91, 11.5, 3.39], "Ge30": [2.79, 0.07, 11.51], "Ge31": [3.94, 6.55, 11.28], "Ge32": [11.92, 10.92, 5.83], "Ge33": [8.59, 6.55, -0.18], "Ge34": [0.81, 1.98, 10.06], "Ge35": [9.67, 1.76, 9.9], "O36": [4.17, 0.92, 12.11], "O37": [3.25, 4.99, 11.63], "O38": [9.48, 7.8, 5.08], "O39": [3.58, 8.74, 5.73], "O41": [9.13, 0.89, 2.97], "O42": [11.98, 8.77, 0.41], "O43": [8.45, 9.92, 10.27], "O44": [2.17, 0.92, 10.13], "O45": [1.95, 5.14, 6.25], "O46": [6.64, 12.59, 6.29], "O47": [8.73, 10.47, 4.15], "O48": [11.23, 11.75, 7.23], "O49": [1.77, 1.3, 3.11], "O50": [1.27, 10.44, 2.42], "O52": [7.38, 5.89, 6.4], "O53": [7.94, 4.97, -0.48], "O54": [6.03, 9.02, 11.26], "O55": [7.04, 8.68, 5.69], "O56": [6.84, 11.78, 11.84], "O57": [2.93, 5.6, 8.7], "O58": [11.22, 1.19, 10.47], "O59": [11.03, 8.39, 2.92], "O60": [10.26, 8.52, 8.64], "O61": [5.16, 6.26, 10.06], "O62": [7.8, 3.22, 7.04], "O63": [5.94, 11.05, 9.33], "O64": [5.49, 10.8, 4.22], "O65": [0.94, 5.89, 0.66], "O66": [6.49, 1.98, 3.21], "O67": [5.85, 1.34, 9.8], "O68": [3.28, 10.49, 10.97], "O69": [-0.13, 6.84, 10.52], "O70": [10.64, 3.45, 6.37], "O71": [8.59, 3.29, 1.68], "O72": [1.1, 8.68, 4.63], "O73": [2.0, 3.27, 1.14], "O74": [8.77, 7.04, 10.48], "O75": [1.74, 10.94, 6.25], "O76": [3.94, 3.31, 3.1], "O77": [2.78, 7.74, 10.74], "O78": [5.71, 3.96, 5.13], "O79": [4.36, 1.34, 4.97], "O80": [0.97, 7.5, 7.92], "O82": [5.97, 9.61, 1.8], "O83": [11.01, 9.44, 5.83], "O84": [8.65, 2.03, 11.26], "O85": [0.67, 2.4, 8.37], "O86": [3.8, 11.51, 2.08], "O87": [1.62, 0.24, 0.52], "O88": [1.23, 3.98, 3.79], "O89": [4.33, 11.3, 6.77], "O91": [11.39, 11.73, 4.36], "O92": [9.23, 1.01, 6.01], "O93": [7.41, 8.06, 8.36], "O94": [8.85, 0.61, 8.82], "O95": [3.63, 8.83, 2.98], "O96": [2.66, 6.47, 3.95], "O97": [8.73, 3.31, 4.4], "O98": [7.56, 7.51, 0.85], "O99": [10.44, 10.85, 1.84], "O100": [0.82, 9.47, 9.82], "O101": [9.94, 3.28, 9.08], "O102": [11.88, 5.17, 8.28], "O103": [8.67, 10.41, 6.93], "O104": [0.91, 3.52, 10.91], "O105": [3.26, 9.37, 8.38], "O106": [11.71, 6.32, 4.8], "O107": [6.25, 2.58, 12.34], "Zn108": [6.43, 12.41, 8.1]}}, {"charge": "−2", "unpaired_electrons": 0, "lowest_of_the_charges_tried_at_fermi_levels": "above 2.62 eV", "formation_energy_in_r2scan_ev": 7.64, "correction_included_in_hse06_ev": 1.0, "bonds_of_the_added_Zn": "O at 1.88, O at 1.89, O at 1.90 Å", "unpaired_electrons_tried_in_either_method": [0], "starts": {"HSE06": 2, "r²SCAN": 12}, "largest_force_ev_per_angstrom": 0.017, "relaxed_positions_of_atoms_that_moved_over_0.15_angstrom": {"Ge1": [2.23, 2.95, 2.8], "Ge2": [0.01, 8.09, 9.31], "Ge3": [3.09, 10.02, 6.8], "Ge4": [2.68, 8.19, 4.3], "Ge5": [9.04, 2.76, 6.04], "Ge6": [11.21, 8.04, 4.63], "Ge7": [11.25, 3.62, 7.98], "Ge8": [5.75, 1.22, 11.36], "Ge9": [8.75, 8.38, 9.44], "Ge11": [6.74, 10.43, 10.48], "Ge12": [6.49, 4.38, 6.54], "Ge13": [1.82, 4.57, -0.03], "Ge14": [11.64, 9.64, 1.91], "Ge15": [11.67, 7.11, -0.01], "Ge17": [6.13, 8.46, 0.58], "Ge18": [5.11, 2.58, 4.11], "Ge19": [2.08, 11.9, 1.98], "Ge20": [2.61, 9.31, 9.99], "Ge21": [6.75, 7.47, 6.85], "Ge22": [1.35, 5.5, 4.63], "Ge23": [8.16, 2.34, 3.1], "Ge24": [5.2, 12.01, 5.5], "Ge26": [4.68, 10.21, 2.84], "Ge27": [8.74, 9.36, 5.53], "Ge28": [9.39, -0.1, 7.42], "Ge29": [9.89, 11.53, 3.42], "Ge30": [2.82, 0.13, 11.5], "Ge31": [4.01, 6.59, 11.34], "Ge32": [11.86, 10.96, 5.87], "Ge34": [0.85, 2.05, 10.06], "Ge35": [9.7, 1.81, 9.97], "O36": [4.17, 1.0, 12.11], "O37": [3.3, 5.03, 11.7], "O38": [9.46, 7.8, 5.09], "O39": [3.54, 8.73, 5.72], "O40": [5.09, 7.21, 7.37], "O41": [9.13, 0.93, 2.99], "O42": [11.93, 8.79, 0.41], "O43": [8.4, 9.84, 10.31], "O44": [2.17, 0.95, 10.12], "O45": [1.96, 5.21, 6.25], "O46": [6.5, 12.66, 6.39], "O47": [8.73, 10.5, 4.19], "O48": [11.18, 11.79, 7.26], "O49": [1.72, 1.3, 3.08], "O50": [1.23, 10.45, 2.42], "O52": [7.21, 5.92, 6.17], "O53": [7.88, 5.03, -0.39], "O54": [5.96, 9.04, 11.26], "O55": [7.05, 8.75, 5.73], "O56": [6.74, 11.82, 11.56], "O57": [2.92, 5.69, 8.72], "O58": [11.26, 1.27, 10.52], "O59": [11.0, 8.39, 2.91], "O60": [10.32, 8.6, 8.7], "O61": [5.18, 6.28, 10.08], "O62": [7.76, 3.33, 7.08], "O63": [6.02, 10.7, 8.98], "O64": [5.45, 10.79, 4.27], "O66": [6.47, 1.93, 3.23], "O67": [5.72, 1.65, 9.72], "O68": [3.36, 10.57, 10.91], "O69": [-0.05, 6.84, 10.53], "O70": [10.6, 3.45, 6.39], "O71": [8.54, 3.36, 1.75], "O72": [1.07, 8.67, 4.64], "O73": [1.93, 3.3, 1.13], "O74": [8.91, 7.04, 10.53], "O75": [1.67, 10.89, 6.28], "O76": [3.92, 3.28, 3.05], "O77": [2.85, 7.8, 10.83], "O78": [5.61, 3.89, 5.13], "O79": [4.28, 1.28, 4.9], "O80": [0.95, 7.55, 7.92], "O82": [5.98, 9.64, 1.84], "O83": [10.95, 9.47, 5.8], "O84": [8.75, 2.12, 11.36], "O85": [0.68, 2.44, 8.36], "O86": [3.78, 11.52, 2.1], "O87": [1.63, 0.21, 0.49], "O88": [1.24, 3.97, 3.82], "O89": [4.2, 11.34, 6.77], "O90": [5.36, 4.45, 7.88], "O91": [11.36, 11.78, 4.39], "O92": [9.14, 1.03, 6.1], "O93": [7.63, 7.74, 8.31], "O94": [8.9, 0.63, 8.94], "O95": [3.59, 8.85, 2.98], "O96": [2.63, 6.48, 3.92], "O97": [8.66, 3.32, 4.45], "O98": [7.64, 7.63, 0.85], "O99": [10.41, 10.88, 1.86], "O100": [0.88, 9.49, 9.89], "O101": [9.94, 3.32, 9.1], "O102": [11.87, 5.2, 8.25], "O103": [8.68, 10.42, 6.99], "O104": [0.98, 3.6, 10.86], "O105": [3.21, 9.3, 8.37], "O106": [11.68, 6.31, 4.77], "O107": [6.26, 2.55, 12.39], "Zn108": [6.07, 12.43, 8.22]}}]}